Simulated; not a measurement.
{"formula": "Y2Ni3AuGe4", "space_group": "P-4m2", "property": "plasma frequency and Fermi velocity", "method": {"name": "r²SCAN", "program": "The DFT code and BoltzTraP2 26.3.1", "known_error": "In our tests on 28 metals, its plasma frequencies missed the measured ones by 13% in the median and were mostly too high, most of all in the magnets Fe and FeSn, at 1.7 and 2.6 times the measured."}, "notes": ["BoltzTraP2 interpolated the bands from 765 irreducible k-points. The sums over the Fermi surface are at 300 K, without spin–orbit coupling. The plasma frequency is Drude's, unscreened. All electrons are taken to have one mean free path λ, which isn't calculated. Correlations that make electrons heavier are left out."], "structure": {"cell": {"a": 4.116, "c": 9.805}, "sites": [["Y", "2g", 0, 0.5, 0.2576], ["Ni", "1a", 0, 0, 0], ["Ni", "2g", 0, 0.5, 0.6167], ["Au", "1b", 0.5, 0.5, 0], ["Ge", "1c", 0.5, 0.5, 0.5], ["Ge", "1d", 0, 0, 0.5], ["Ge", "2g", 0, 0.5, 0.8511]], "relaxed_in": "r²SCAN", "starting_structure": "a calculated one from the Alexandria database"}, "values": {"plasma_frequency_eV": 4.93, "rms_fermi_velocity_1e5_m_per_s": 6.19, "resistivity_times_mean_free_path_1e-16_ohm_m2": 12.9, "lowest_plasma_frequency_eV": 4.23, "highest_plasma_frequency_eV": 5.25, "resistivity_times_mean_free_path_along_best_axis_1e-16_ohm_m2": 11.1, "resistivity_times_mean_free_path_along_worst_axis_1e-16_ohm_m2": 19.0}, "ground_state": {"method": "r²SCAN", "program": "dft", "energy_above_hull_meV_per_atom": 19, "magnetic_order": "none"}, "notes_on_the_results": {"notes": ["The plasma frequency is 5.25 eV in the ab plane and 4.23 along c, with a root mean square of 4.93. On their own k-mesh, these sums have 0.40 states per eV and atom at the Fermi level.", "The resistivity times λ is 11.1 × 10⁻¹⁶ Ω m² in the ab plane and 19.0 along c, with a harmonic mean of 12.9."]}, "run_times": {"this_property": ["r²SCAN single point with band energies (10 atoms, 256 k-points, bands at 56 k-points): 19 s on 4 vCPUs (AMD EPYC).", "r²SCAN single point with band energies, 6 runs (10 atoms, 256 k-points): from 13 s (bands at 126 k-points) to 35 s (bands at 765 k-points) on 16 vCPUs (AMD EPYC), summing to 2.6 min.", "BoltzTraP2, band interpolation and Boltzmann transport, 4 runs (10 atoms, 6 bands): from 4 s (312 irreducible k-points) to 8 s (765 irreducible k-points) on 4 vCPUs (AMD EPYC), summing to 22 s.", "Together these used 44 vCPU-minutes."]}}